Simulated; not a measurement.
{"property": "capture of carriers at a defect's level", "host": "Hf₀.₅Zr₀.₅O₂ in hafnia's polar orthorhombic form, with Hf and Zr in alternate (001) planes", "formula": "HfZrO4", "space_group": "Pc", "defect": "Sc on a site of Hf next to W on a site of Hf", "symbol": "Sc_Hf–W_Hf", "level": "(-1/-2)", "series": ["Capture at the levels of Sc_Hf–W_Hf in Hf₀.₅Zr₀.₅O₂ in hafnia's polar orthorhombic form, with Hf and Zr in alternate (001) planes", "Capture at the (-1/-2) level of Sc_Hf in Hf₀.₅Zr₀.₅O₂ in hafnia's polar orthorhombic form, with Hf and Zr in alternate (001) planes, alone and with a neighbouring defect", "Capture at the (-1/-2) level of W_Hf in Hf₀.₅Zr₀.₅O₂ in hafnia's polar orthorhombic form, with Hf and Zr in alternate (001) planes, alone and with a neighbouring defect"], "method": "Every value is calculated by DFT, and not measured, in our plane-wave PAW DFT code. Each is under its method's name: the screened hybrid HSE06; DD-r²SCAN, which is r²SCAN with a share of 1/ε∞ = 0.205 of unscreened exact exchange; the middle-range hybrid HISS; or plain r²SCAN, whose gap is too narrow. The cell has 144 sites, on r²SCAN's lattice, with one mean-value k-point and smooth cutoffs centred on 510 eV (HSE06 and HISS) and 540 eV (DD-r²SCAN and r²SCAN). Each charge's start came from a search of many sites, shapes and spins in r²SCAN and HSE06, on an earlier build. HSE06 relaxed those starts. To find two states that a downhill path joins, one charge's structure is then given the other charge and relaxed. Each method relaxed both states at those spins, and followed each along the line through the minima, with closed shells kept unpolarised. Lower electronic states were searched for at both minima's structures, and not at the other points. The points take a looser SCF tolerance than the default, which moved a test's energy by under 0.2 meV. Where the carrier leaves its orbital on the defect, the difference of the two curves is extended as a straight line. Levels have Kumagai and Oba's correction (Phys. Rev. B 89, 195205), and count from that method's own band edges. The ions beyond the cell are added, as a second vibration that a point charge displaces, to the relaxation energies, Huang–Rhys factors, light, barriers and cross-sections. Cross-sections follow Alkauskas, Yan and Van de Walle (Phys. Rev. B 90, 075202), on each method's anharmonic curves. All take HSE06's electron–phonon coupling with the bands within 26 meV of the edge, uncorrected for the cell's charge, and a point charge's Sommerfeld factor at HSE06's harmonic mean mass. That analysis is by our own code. There is no spin–orbit coupling, dispersion term, vibrational entropy or narrowing of the gap by vibrations.", "lab_check": {"result": "This kind missed most of the marks that were set before it was compared with measurements. Only its levels passed. The figures are HSE06's, mostly for Si, Ge and GaN, and no gate oxide or silicon nitride was checked.", "levels": "Passed in HSE06 and DD-r²SCAN, and missed in the other two. 55 of 57 were found, and missed by 0.13 eV on average (10% of the gap), and by up to 0.67. DD-r²SCAN's missed by 0.13, HISS's by 0.18 and r²SCAN's by 0.28. Differences within a host missed by 0.14 eV, which is 90% of their mean size, though those over 0.2 eV had the right sign in 93% of pairs. The only three in oxides (Ga₂O₃ and ZnO) were all about 0.4 eV too shallow (34 to 71% of their depth). HSE06's gaps of GaN and AlN are 8% too narrow, and the other hybrids' 5 to 16% too wide. Oxides' gaps may be further off.", "relaxation_energies": "Missed. 20 were too large by 0.17 eV on average (53% of the measured mean), as an offset and not a factor, and the other hybrids' were larger still. In GaN about 0.07 eV of that comes from how the measured ones are defined. Changes within a host were good to 28%, and those over 0.1 eV had the right sign in 96% of pairs. Ten phonon energies were 37% too low, largely as they leave out the ions beyond the cell.", "light": "Missed. All 16 energies were too low, by 0.45 eV on average (17%; DD-r²SCAN's missed by 12% and HISS's by 11%) and by up to 1.3 in ZnO, though changes over 0.2 eV within a host all had the right sign. Ten widths in GaN were within 11% on average, but their order was unreliable.", "cross_sections": "Missed badly. 30 of 44 got a value. The 16 that release under three times their relaxation energy were off by a median factor of 10, and by up to 10⁵. The other 14 were off by a median factor of about 6,000, and by up to 10¹⁰ or more, nearly all too low, as were all 7 at attractive centres.", "barriers": "Missed. The cross-sections' own had a value for only 11, which missed by 0.02 eV on average, or as much as their size. Of the 16 classical barriers on the curves, 8 were under 0.1 eV, and the rest were 0.12 to 2.3 eV. So a high barrier or a small cross-section here doesn't show that the real capture is slow."}, "known_error": "A random sample, of 69 levels of 25 defects, was repeated in HSE06 in a cell about twice as large, at one k-point. In gaps over 2 eV the levels moved by 0.3% of the gap on average, the relaxation energies by 1.5% of their mean and the barriers by 5% of theirs. In narrower gaps those were 1.3%, 7% and 27%, the last mostly in a few cases. Cross-sections typically moved under twofold, but at worst by over 10⁵ (in Ge). By the later, fuller set of those repeats, about one in nine distances between the minima, and one in seven Huang–Rhys factors, moved by 10% or more. Searching 26 crossings in all coordinates changed their barriers by about 20% of their mean, and lowered 5 by over 0.1 eV. In a small cell, VASP's HSE06 repeated 172 sums of the two relaxation energies to 0.3% of their mean in the wider gaps, and to 0.5% in the narrower. In one more it ended in another electronic state, and was 55% higher. A barrier that rests on an extended curve is rough. Searching 61 defects again, with three times the random moves, found a lower state at 7 of their 183 stable charges (4%).", "definitions": "Q is the mass-weighted distance along the straight line from the higher charge's minimum (x = 0) to the lower's (x = 1). A charge's relaxation energy is its energy at the other's structure above its own minimum. Its phonon energy is from the cell's curvature along Q about that minimum, and its Huang–Rhys factor counts the phonons in its relaxation. A barrier on the curves is the least classical energy at which the two states meet, with the carrier at its band's edge. Tunnelling or a crossing off the line can make a real activation energy far lower, and a repulsive centre's field adds to it. Marcus's is (released − λ)²/4λ, for the mean relaxation energy λ, where the two are within twofold. A capture is inverted if it releases more than the final charge's relaxation energy. Light's energies are vertical ones, between the level and that band's edge. They're given where they lie in the gap and both charges keep the carrier on the defect, and don't show that it glows. A width is at half height, for a Gaussian. It takes one vibration along the line for all those in the cell, and so is narrower than they would give wherever soft and stiff ones both take part. A cross-section is for direct capture by many phonons alone, into one final structure, and is the coefficient over √(3kT/m), with the density-of-states mass. It leaves out capture through excited or hydrogen-like states, other vibrations, Auger capture and light, so a real one can be far larger. The carrier is taken to be in its band, though many oxides trap holes by themselves. A host's atom between the sites, with an empty site beside it, has sometimes just swung aside by about 1 Å, with its bonds whole. A small v is a vacancy.", "notes_with_values_in_HSE06_unless_they_name_another_method": ["In this host HSE06 traps a hole with no defect, about 0.35 eV from its band's edge. So a defect binds one only by as much as its level is deeper than that.", "Some of these results are doubtful; see the notes after them."], "band_gap_eV": {"HSE06": 5.62, "DD-r²SCAN": 6.33, "HISS": 6.49, "r²SCAN": 4.47}, "level_above_valence_band_eV": {"HSE06": 4.82, "DD-r²SCAN": 5.16, "HISS": 5.45, "r²SCAN": 4.09}, "distance_between_the_minima_u½Å": {"HSE06": 4.45, "DD-r²SCAN": 4.38, "HISS": 4.21, "r²SCAN": 4.47}, "longest_move_of_an_atom_Å": {"HSE06": 0.31, "DD-r²SCAN": 0.31, "HISS": 0.3, "r²SCAN": 0.31}, "part_of_each_relaxation_energy_from_ions_beyond_the_cell_eV": 0.29, "states": [{"charge": -1, "net_spin_μB": 2, "structure_in_HSE06": "One W lies on a 7-fold site of Hf, with 7 O at 2.03 to 2.26 Å. One Sc lies on a 7-fold site of Hf, with 7 O at 2.07 to 2.34 Å. Those two atoms are 3.74 Å apart.", "relaxation_energy_eV": {"HSE06": 1.36, "DD-r²SCAN": 1.41, "HISS": 1.44, "r²SCAN": 1.29}, "phonon_energy_meV": {"HSE06": 27, "DD-r²SCAN": 27, "HISS": 28, "r²SCAN": 26}, "Huang_Rhys_factor": {"HSE06": 44.0, "DD-r²SCAN": 45.0, "HISS": 44.0, "r²SCAN": 42.0}}, {"charge": -2, "net_spin_μB": 3, "structure_in_HSE06": "One W lies 0.32 Å from a 7-fold site of Hf, with 6 O at 2.06 to 2.20 Å. One Sc lies on a 7-fold site of Hf, with 7 O at 2.04 to 2.35 Å. Those two atoms are 3.57 Å apart.", "relaxation_is_a_rough_one_from_an_extended_curve_in": "HSE06, DD-r²SCAN and r²SCAN", "relaxation_energy_eV": {"HSE06": 1.29, "DD-r²SCAN": 1.37, "HISS": 1.44, "r²SCAN": 1.11}, "phonon_energy_meV": {"HSE06": 21, "DD-r²SCAN": 22, "HISS": 24, "r²SCAN": 19}, "Huang_Rhys_factor": {"HSE06": 50.0, "DD-r²SCAN": 52.0, "HISS": 52.0, "r²SCAN": 46.0}}], "electron_capture": {"reaction": "Sc_Hf–W_Hf(-1) + e⁻ → Sc_Hf–W_Hf(-2)", "centre": "repulsive", "energy_released_eV": {"HSE06": 0.8, "DD-r²SCAN": 1.17, "HISS": 1.04, "r²SCAN": 0.37}, "barrier_rests_on_an_extended_curve_in": "HSE06, DD-r²SCAN, HISS and r²SCAN", "barrier_on_the_curves_eV": {"HSE06": 0.06, "DD-r²SCAN": 0.01, "HISS": 0.04}, "Marcus's_barrier_eV": {"HSE06": 0.05, "DD-r²SCAN": 0.01, "HISS": 0.03, "r²SCAN": 0.14}, "absorbed_light_that_frees_the_carrier_eV": {"HSE06": 2.16, "DD-r²SCAN": 2.58, "HISS": 2.48, "r²SCAN": 1.66}, "doubts_on_the_cross_section": "The coupling along the line is very weak, as it is where symmetry forbids it, so other vibrations, or a band just past the edge, may carry the capture.", "direct_multiphonon_cross_section_at_300_K_cm²": {"HSE06": 1.4e-18, "DD-r²SCAN": 8.4e-18, "HISS": 2.4e-18, "r²SCAN": 5e-20}, "its_range_among_the_hybrids_in_decades": 0.8, "in_HSE06": {"coupling_eV_per_u½Å": 0.0039, "coupling_taken_at": "Sc_Hf–W_Hf(-2)", "Sommerfeld_factor_at_300_K": 0.015, "coefficient_at_300_K_cm³_per_s": 1.2e-11, "cross_section_cm²": {"150 K": 2.1e-19, "450 K": 3.3e-18}, "its_activation_energy_near_300_K_eV": 0.06}}, "hole_capture": {"reaction": "Sc_Hf–W_Hf(-2) + h⁺ → Sc_Hf–W_Hf(-1)", "centre": "attractive", "energy_released_eV": {"HSE06": 4.82, "DD-r²SCAN": 5.16, "HISS": 5.45, "r²SCAN": 4.09}, "barrier_rests_on_an_extended_curve_in": "HSE06, DD-r²SCAN, HISS and r²SCAN", "barrier_on_the_curves_eV": {"HSE06": "over 2.5", "DD-r²SCAN": "over 2.5", "HISS": "over 2.5", "r²SCAN": "over 2.5"}, "Marcus's_barrier_eV": {"HSE06": 2.31, "DD-r²SCAN": "over 2.5", "HISS": "over 2.5", "r²SCAN": 1.75}, "emitted_light_eV": {"HSE06": 3.46, "DD-r²SCAN": 3.75, "HISS": 4.01, "r²SCAN": 2.81}, "its_width_at_0_K_eV": {"HSE06": 0.46, "DD-r²SCAN": 0.47, "HISS": 0.49, "r²SCAN": 0.45}, "doubts_on_the_cross_section": "In HSE06 the capture releases over three times its relaxation energy, where one vibration gives far too little, and other routes usually take over. An attractive centre often captures much faster through its hydrogen-like states.", "direct_multiphonon_cross_section_at_300_K_cm²": {"HSE06": "under 1e-24", "DD-r²SCAN": "under 1e-24", "HISS": "under 1e-24", "r²SCAN": "under 1e-24"}, "in_HSE06": {"coupling_eV_per_u½Å": 0.023, "coupling_taken_at": "Sc_Hf–W_Hf(-2)", "Sommerfeld_factor_at_300_K": 18.0}}, "agreement_between_methods": {"the_level_lies": {"in the gap's upper half": "HSE06, DD-r²SCAN, HISS and r²SCAN"}, "the_lower_barrier_on_the_curves_is": {"the electron's": "HSE06, DD-r²SCAN, HISS and r²SCAN"}, "the_electron's_capture_is": {"not inverted": "HSE06, DD-r²SCAN, HISS and r²SCAN"}, "the_hole's_capture_is": {"inverted": "HSE06, DD-r²SCAN, HISS and r²SCAN"}, "range_of_λ_among_the_hybrids_as_percent_of_its_mean": 8}, "atoms_in_HSE06": {"orbital_that_takes_the_carrier": "By Löwdin's projections at x = 0.5 and one k-point, which can make like atoms differ, it has 64% on W1 (mostly d), and 2% on the half of the atoms that is furthest from the defect.", "bonds_and_near_distances_that_change_most_Å_from_-1_to_-2": ["O12–W1 2.264 → 2.821", "O4–W1 2.086 → 2.203", "Hf1–O12 2.138 → 2.034", "Zr3–O12 2.126 → 2.028", "O12–Zr1 2.242 → 2.146", "O2–W1 2.044 → 2.130"], "columns": "atom | place at x = 0, in Å from the defect's middle | move to x = 1, in Å | moments at x = 0 and 1, in μB | Bader charges likewise", "nearest_atoms": ["W1 | -1.29 1.35 0.00 | 0.20 -0.10 0.16 | 1.53 2.22 | 2.50 2.06", "Sc1 | 1.29 -1.35 0.00 | 0.02 -0.03 -0.02 | 0.01 0.02 | 2.19 2.18", "O1 | -0.81 0.33 1.69 | -0.05 0.01 0.31 | 0.03 0.08 | -1.32 -1.34", "O2 | -2.24 -0.31 -0.72 | 0.03 -0.03 -0.01 | 0.06 0.06 | -1.34 -1.36", "O3 | 0.34 0.32 -0.79 | 0.08 -0.06 -0.05 | 0.05 0.08 | -1.33 -1.34", "O4 | -0.30 2.69 -1.25 | 0.01 0.01 -0.03 | 0.04 0.05 | -1.35 -1.38", "O5 | -2.72 2.30 1.23 | 0.02 0.02 -0.04 | 0.05 0.04 | -1.35 -1.37", "O6 | -0.10 -2.38 1.25 | -0.01 0.01 0.00 | 0.00 0.00 | -1.38 -1.39", "O7 | 1.83 -0.35 1.82 | -0.01 -0.01 -0.01 | 0.00 0.00 | -1.36 -1.37", "O8 | 3.02 -0.32 -0.80 | 0.04 -0.03 0.01 | 0.00 0.00 | -1.38 -1.37", "O9 | -0.11 2.69 1.23 | 0.04 0.04 0.05 | 0.03 0.06 | -1.36 -1.37", "O10 | 2.37 -2.75 -1.30 | 0.01 -0.01 -0.02 | 0.00 0.00 | -1.39 -1.39", "O11 | 2.56 -2.73 1.25 | -0.01 -0.01 -0.01 | 0.00 0.00 | -1.38 -1.38", "O12 | -2.90 2.31 -1.28 | -0.19 0.18 -0.13 | 0.02 0.03 | -1.36 -1.34", "Zr1 | -1.66 3.68 -2.55 | -0.02 -0.02 0.02 | 0.01 0.02 | 2.74 2.74", "Hf1 | -3.96 3.67 -0.03 | -0.02 0.01 0.00 | 0.01 0.01 | 2.78 2.77", "Zr2 | -1.66 -1.37 2.50 | -0.03 -0.04 0.03 | 0.01 0.04 | 2.74 2.71", "Zr3 | -4.28 1.32 -2.55 | -0.02 0.02 0.00 | 0.01 0.01 | 2.73 2.72"]}, "curves_in_HSE06": {"columns": "x | Q in u½Å | the cell's energy in eV above its own minimum, of Sc_Hf–W_Hf(-1) | of Sc_Hf–W_Hf(-2). Brackets mark a point that the curve leaves out, as one charge's electrons are changing their state there or before it, and a dash one that wasn't obtained.", "points": ["-0.93 | -4.16 | 2.667 | –", "-0.74 | -3.31 | 1.458 | –", "-0.53 | -2.38 | 0.649 | (1.548)", "-0.32 | -1.42 | 0.202 | (1.111)", "0.00 | 0.00 | 0.000 | (0.887)", "0.25 | 1.11 | 0.091 | 0.573", "0.50 | 2.23 | 0.327 | 0.264", "0.75 | 3.34 | 0.666 | 0.067", "1.00 | 4.45 | 1.073 | 0.000", "1.36 | 6.06 | 1.730 | 0.141", "1.74 | 7.77 | (2.637) | 0.598", "2.14 | 9.54 | – | 1.398", "2.56 | 11.40 | – | 2.598"]}, "host_crystal": {"primitive_cell_Å": ["0.0000 5.0511 0.0000", "-0.0077 0.0000 5.0781", "5.2654 0.0000 -0.0080"], "supercell_matrix": [[-2, 1, -1], [1, -2, -1], [-1, -2, 1]], "nearest_image_Å": 12.5, "means_over_directions_in_r²SCAN": {"optical_permittivity": 4.88, "static_permittivity": 23.6, "mean_longitudinal_optical_phonon_meV": 83}, "masses_of_one_band_and_valley_in_HSE06": {"electron": {"density_of_states": 1.8, "harmonic_mean": 1.8}, "hole": {"density_of_states": 2.5, "harmonic_mean": 1.7}}}, "notes_on_the_results": {"notes_with_values_in_HSE06_unless_they_name_another_method": ["In the search for starts this pair at -2 lay above its separated parts at every Fermi level, so there it isn't bound, and would last only while they can't move.", "In HISS the carrier changes its orbital on the defect between the minima. The curves keep to one orbital, so barriers beyond that change are less sure."]}, "run_times": ["HSE06 relaxation and search for lower electronic states in our DFT code, 3 runs (144 atoms): 33 to 47 s each on one H100.", "HSE06 in our DFT code: both charges' relaxations, the points of both curves, and the searches for lower electronic states (144 atoms): 279 s on one H100.", "HSE06 relaxation of the perfect supercell, and band edges in the primitive cell, in our DFT code (144 atoms): 24 s on one H200.", "HSE06 electron–phonon couplings with the band edges in our DFT code (144 atoms): 105 s on one H100.", "DD-r²SCAN in our DFT code: both charges' relaxations, the points of both curves, and the searches for lower electronic states (144 atoms): 311 s on one H100.", "DD-r²SCAN relaxation of the perfect supercell, and band edges in the primitive cell, in our DFT code (144 atoms): 24 s on one H200.", "HISS in our DFT code: both charges' relaxations, the points of both curves, and the searches for lower electronic states (144 atoms): 363 s on one H100.", "HISS relaxation of the perfect supercell, and band edges in the primitive cell, in our DFT code (144 atoms): 34 s on one H200.", "r²SCAN in our DFT code: both charges' relaxations, the points of both curves, and the searches for lower electronic states (144 atoms): 1,154 s on 32 vCPUs (Intel Xeon 6975P-C).", "r²SCAN relaxation of the perfect supercell, and band edges in the primitive cell, in our DFT code (144 atoms): 17 s on 32 vCPUs (AMD EPYC)."]}